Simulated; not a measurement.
{"formula": "Ba2GdInTe5", "space_group": "Cmc2_1", "property": "relaxed structure and ground state", "method": {"name": "B3LYP", "program": "dft", "in_general": "The crystal is relaxed with density functional theory in a plane-wave PAW code, using B3LYP, a hybrid functional that was fitted to molecules, with a fifth of exact exchange, with spin. DFT starts from a learned potential's guess (PET-MAD or PET-OMat) where that lies near the starting structure, and from the starting structure too where the guess goes far. A few collinear magnetic orders are tried wherever a moment survives, and the relaxation keeps the starting symmetry unless such an order lowers it. All this is at 0 K, for perfectly ordered crystals, without zero-point energy, spin–orbit coupling, a Hubbard U or long-range dispersion forces. Here r²SCAN relaxes each crystal first and searches its magnetic orders. B3LYP then relaxes it again on a coarser k-mesh, and its energy is corrected to the usual mesh by the change that r²SCAN shows between the two. In HSE06, where we tested it, that leaves an error of about 2 meV per atom in an insulator, and up to 20 in a metal. Where both functionals give a crystal no moments and a gap of over 0.15 eV, and r²SCAN shows that the coarser mesh displaces its structure, that is corrected in the same way.", "caveats": ["Spin–orbit coupling, which is left out, may narrow this gap. In our tests on 257 tellurides, pooled over methods from PBE and r²SCAN to hybrids and G₀W₀, it took 0.2 eV off the gap in the median, and up to 0.6."]}, "caution": "Some of these results are doubtful; see the notes after them.", "structure": {"cell": {"a": 4.639, "b": 21.118, "c": 14.62}, "sites": [["Ba", "4a", 0, 0.1194, 0], ["Ba", "4a", 0, 0.1291, 0.3636], ["Gd", "4a", 0, 0.2096, 0.6585], ["In", "4a", 0, 0.4405, 0.2461], ["Te", "4a", 0, 0.0526, 0.6315], ["Te", "4a", 0, 0.2904, 0.0151], ["Te", "4a", 0, 0.311, 0.3104], ["Te", "4a", 0, 0.3534, 0.6785], ["Te", "4a", 0, 0.4978, 0.9124]], "relaxed_in": "B3LYP", "starting_structure": "a measured one from the Crystallography Open Database", "before_relaxation": {"space_group": "Cmc2_1", "cell": {"a": 4.501, "b": 20.064, "c": 14.078}, "sites": [["Ba", "4a", 0, 0.1191, 0], ["Ba", "4a", 0, 0.1308, 0.3674], ["Gd", "4a", 0, 0.2091, 0.6648], ["In", "4a", 0, 0.4442, 0.2483], ["Te", "4a", 0, 0.0499, 0.631], ["Te", "4a", 0, 0.292, 0.0218], ["Te", "4a", 0, 0.3097, 0.3166], ["Te", "4a", 0, 0.3562, 0.6818], ["Te", "4a", 0, 0.4959, 0.9207]]}}, "values": {"volume_Å3_per_atom": 39.79, "density_g_per_cm3": 5.49, "formation_energy_eV_per_atom": -1.572, "band_gap_eV": 1.83, "least_direct_gap_eV": 1.83, "magnetic_order": "antiferromagnetic", "net_spin_moment_μB_per_formula_unit": 0.0, "largest_atomic_spin_moment_μB": 7.03}, "measured": ["The calculation began from the structure of COD 4330903 (Yin et al., Inorganic Chemistry, 2012, doi:10.1021/ic301655e)."], "notes_on_the_results": {"notes": ["Relaxed Ba₂GdInTe₅: space group Cmc2_1, 18 atoms in the primitive cell, 39.79 Å³ per atom, 5.49 g/cm³", "Neighbours: Ba1 and Ba2 have 8 Te at 3.54 to 4.24 Å. Gd has 6 Te at 3.05 to 3.34 Å [GdTe₆ octahedron, angles 85 to 96°]. In has 4 Te (1 at 2.76, 2 at 2.87 and 1 at 2.89 Å) [InTe₄, with angles of 99, 104, 108 and 119°]. Te1 has 2 In at 2.87 Å (108° apart), 1 Gd at 3.34 Å and 2 Ba at 4.11 and 4.24 Å. Te2 has 2 Gd at 3.13 Å (96° apart) and 3 Ba (1 at 3.62 and 2 at 3.63 Å). Te3 has 1 In at 2.89 Å, 2 Gd at 3.24 Å and 3 Ba (2 at 3.90 and 1 at 3.92 Å). Te4 has 1 Gd at 3.05 Å and 4 Ba (2 at 3.54 and 2 at 3.58 Å). Te5 has 1 In at 2.76 Å and 4 Ba (2 at 3.62 and 2 at 3.69 Å).", "Formation energy: −1.572 eV per atom, from bcc Ba (space group Im-3m), ferromagnetic hcp Gd (space group P6_3/mmc), tetragonal In (space group I4/mmm) and trigonal Te (space group P3_121).", "Magnetism: undecided, since B3LYP can't rank its best parallel and opposed orders. The results here are for the one that is antiferromagnetic, with no net moment. Spins are opposed in all of the Gd–Gd pairs at 4.64 Å. The spins form (110) layers 1.9 to 2.6 Å apart, two up and two down. The moments within atomic spheres, whose radii are about 0.4 of each atom's shortest bond and so grow with it, are Gd ±7.03 μB. r²SCAN searched the magnetic orders from seven collinear starts, and its best with opposed spins was then relaxed in B3LYP, as were parallel spins. In B3LYP it lies 0.4 meV per Gd below them, which is too little to rank them. The order that can't be ranked against this one has a net moment. In r²SCAN itself, the best order with opposed spins lies 0.7 meV per Gd below parallel spins.", "This order shifts atoms by up to 0.01 Å, which is averaged out in the structure above.", "r²SCAN had relaxed the crystal to 37.39 Å³ per atom.", "Band gap (B3LYP): 1.83 eV, direct. That is in the zone of the magnetic cell, which is twice as large as the crystal's primitive cell and folds its bands. Spin–orbit coupling, which is left out, may narrow this gap. In our tests on 257 tellurides, pooled over methods from PBE and r²SCAN to hybrids and G₀W₀, it took 0.2 eV off the gap in the median, and up to 0.6. On this structure r²SCAN's gap is 1.16 eV, and direct."]}, "run_times": {"this_calculation": ["The learned potential PET-OMat, first guess at the structure, which DFT may not use (18 atoms): 18 s on 4 vCPUs (AMD EPYC).", "r²SCAN single point, 11 runs (spin-polarised): from 23 s (18 atoms, 12 k-points, light settings) to 3.2 min (36 atoms, 6 k-points, light settings) on 4 vCPUs (AMD EPYC), summing to 9.3 min.", "r²SCAN single point, 6 runs (spin-polarised): from 17 s (36 atoms, 5 k-points, light settings) to 2.6 min (36 atoms, 36 k-points) on 16 vCPUs, summing to 5.9 min.", "r²SCAN relaxation, 4 runs (spin-polarised): from 41 s (18 atoms, 20 k-points, 7 steps) to 5.4 min (36 atoms, 40 k-points, 3 steps) on 16 vCPUs, summing to 8.6 min.", "B3LYP single point, 3 runs (spin-polarised): from 43 s (36 atoms, 2 k-points) to 81 s (18 atoms, 10 k-points) on 32 vCPUs (AMD EPYC), summing to 3.1 min.", "PBEsol+U single point, 3 runs (spin-polarised): from 22 s to 53 s (both of those: 36 atoms, 3 k-points) on 4 vCPUs (AMD EPYC), summing to 1.8 min.", "B3LYP single point, 3 runs (spin-polarised): from 4.0 min (18 atoms, 10 k-points) to 10 min (36 atoms, 2 k-points) on 32 vCPUs (AMD EPYC), summing to 21 min.", "B3LYP relaxation, 3 runs (spin-polarised): from 53 s (36 atoms, 2 k-points, 2 steps) to 4.8 min (18 atoms, 10 k-points, 7 steps) on 32 vCPUs, summing to 6.9 min.", "r²SCAN single point with band energies, 2 runs (36 atoms, 36 k-points, spin-polarised): 2.8 min (bands at 5 k-points) and 4.9 min (bands at 28 k-points) on 16 vCPUs (Intel Xeon).", "B3LYP single point with band energies (36 atoms, 4 k-points, bands at 1 k-point, spin-polarised): 90 s on 32 vCPUs (AMD EPYC).", "Together these used 24 vCPU-hours."]}}